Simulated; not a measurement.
{"formula": "Mg5TiAu6", "space_group": "Immm", "property": "plasma frequency and Fermi velocity", "method": {"name": "r²SCAN", "program": "The DFT code and BoltzTraP2 26.3.1", "known_error": "In our tests on 28 metals, its plasma frequencies missed the measured ones by 13% in the median and were mostly too high, most of all in the magnets Fe and FeSn, at 1.7 and 2.6 times the measured."}, "notes": ["BoltzTraP2 interpolated the bands from 3112 irreducible k-points. The sums over the Fermi surface are at 300 K, without spin–orbit coupling. The plasma frequency is Drude's, unscreened. All electrons are taken to have one mean free path λ, which isn't calculated. Correlations that make electrons heavier are left out.", "These are the figures of the magnetic order that is given, and can change much with that order."], "caution": "The crystal's structure or ground state is in some doubt; see the notes after the results.", "values": {"plasma_frequency_eV": 4.84, "rms_fermi_velocity_1e5_m_per_s": 6.16, "resistivity_times_mean_free_path_1e-16_ohm_m2": 14.1, "lowest_plasma_frequency_eV": 3.84, "highest_plasma_frequency_eV": 5.74, "resistivity_times_mean_free_path_along_best_axis_1e-16_ohm_m2": 10.2, "resistivity_times_mean_free_path_along_worst_axis_1e-16_ohm_m2": 21.2, "spin_polarisation_of_current_percent": -16}, "structure": {"cell": {"a": 4.614, "b": 6.543, "c": 13.896}, "sites": [["Mg", "2a", 0, 0, 0], ["Mg", "4i", 0, 0, 0.3283], ["Mg", "4j", 0.5, 0, 0.1657], ["Ti", "2d", 0.5, 0, 0.5], ["Au", "4h", 0, 0.2323, 0.5], ["Au", "8l", 0, 0.2545, 0.1612]], "relaxed_in": "r²SCAN", "starting_structure": "a calculated one from the Alexandria database"}, "ground_state": {"method": "r²SCAN", "program": "dft", "energy_above_hull_meV_per_atom": 22, "magnetic_order": "ferromagnetic"}, "notes_on_the_results": {"notes": ["The plasma frequency is 5.74 eV along b, 4.74 along a and 3.84 along c, with a root mean square of 4.84.", "The resistivity times λ is 10.2 × 10⁻¹⁶ Ω m² along b, 14.8 along a and 21.2 along c, with a harmonic mean of 14.1.", "The mean plasma frequency is 3.14 eV for the majority spin and 3.68 eV for the minority spin, which add in squares. In these sums the two spins have 0.22 and 0.19 states per eV and atom, with root-mean-square velocities of 5.46 and 6.88 × 10⁵ m/s. With one relaxation time, the current's spin polarisation is 16%, in favour of the minority spin.", "The remaining notes are on the crystal's structure and ground state.", "DFT often gives a metal weak moments that the real one lacks, so this one's may not be real."]}, "run_times": {"this_property": ["r²SCAN single point with band energies, 17 runs (12 atoms, 432 k-points, spin-polarised): from 22 s (bands at 66 k-points) to 53 s (bands at 320 k-points) on 16 vCPUs, summing to 11 min.", "BoltzTraP2, band interpolation and Boltzmann transport, 5 runs (12 atoms, 15 bands): from 9 s (66 irreducible k-points) to 66 s (3,112 irreducible k-points) on 4 vCPUs (AMD EPYC), summing to 1.9 min.", "Together these used 3.1 vCPU-hours."]}}